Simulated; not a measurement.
{"formula": "Ag5Hg4P8Cl5", "space_group": "C2/m", "property": "surface energy and band edges", "of": {"face": "(1 1 1)", "terminations": ["2 Ag, with Cl at 0.11 Å beneath it as cut", "Hg2Cl, with 2 Ag at 0.69 Å beneath it as cut"]}, "method": {"name": "r²SCAN on a slab, with HSE06 for the band edges that are marked so", "program": "dft", "known_error": "We haven't tested such a face's values against measurement."}, "notes": ["The surface stress is rough: in our test on one face of a metal, it went from 0.8 to 1.9 N/m with the mesh and the thickness.", "The slab's two sides differ, so its energy and stress are their means, and any pair of numbers is in the order of the terminations.", "The slab is bare and stoichiometric. A learned potential (PET-OMat) chose its cut and starting positions, from which r²SCAN relaxed it, with its middle held. A reconstruction may have been missed.", "The values leave out spin–orbit coupling.", "The remaining notes are on the crystal's structure and ground state.", "r²SCAN puts Cu's and Ag's filled d levels too high, so such a compound's gap is typically 0.6 to 1.1 eV too narrow, and can close."], "caution": "Some of these results are doubtful; see the notes after them.", "values": {"mean_surface_energy_J_per_m2": 0.54, "ionisation_energy_eV": null, "electron_affinity_eV": null, "mean_tensile_surface_stress_averaged_over_directions_N_per_m": 0.3, "outer_atoms_move_out_from_slab_middle_A": [{"Ag": {"least": -0.51, "greatest": -0.32}}, {"Hg": {"least": -0.41, "greatest": 0.15}, "Cl": 0.2}]}, "structure": {"cell": {"a": 14.527, "b": 11.011, "c": 6.302, "beta": 104.12}, "sites": [["Ag", "2a", 0, 0, 0], ["Ag", "4g", 0, 0.3553, 0], ["Ag", "4i", 0.2938, 0, 0.0547], ["Hg", "8j", 0.1542, 0.1716, 0.5321], ["P", "4i", 0.2595, 0, 0.6583], ["P", "4i", 0.3577, 0, 0.445], ["P", "8j", 0.0526, 0.3477, 0.4006], ["Cl", "2c", 0, 0, 0.5], ["Cl", "8j", 0.1395, 0.1656, 0.0239]], "relaxed_in": "r²SCAN", "starting_structure": "a calculated one from the Materials Project", "slab": {"atoms": 110, "thickness_A": 23.4, "surface_cell": {"a": 9.11, "b": 12.05, "gamma": 107.8}}}, "ground_state": {"method": "r²SCAN", "program": "dft", "energy_above_hull_meV_per_atom": 0, "magnetic_order": "none"}, "notes_on_the_results": {"notes": ["Once relaxed, the slab seems to have an electric field inside, which tilts its levels from one face to the other. So its levels are unreliable, and aren't given as values.", "Relaxing forms new P–P bonds of 2.44 Å.", "It moves Cl atoms by up to 1.4 Å, so the values are of a face that has rearranged, and may no longer end as it was cut.", "The slab has next to no gap, because its faces have states of their own or charge passes between them. Moments or a larger reconstruction could open a gap and lower the energy.", "The cut breaks 3.8 Ag–P (2.41 to 2.45 Å), 1.9 Hg–P (2.44 to 2.46 Å), 1.0 Ag–Cl (3.15 Å) and 1.0 Hg–Cl (2.90 Å) bonds per nm², besides 3.8 Hg–Cl (3.16 Å) and 1.0 Ag–Ag (3.19 Å) contacts, for the two new faces together."]}, "run_times": {"this_property": ["The learned potential PET-OMat, first guess at the structure, which DFT may not use (22 atoms): 8 s on 4 vCPUs (Intel Xeon).", "The learned potential PET-OMat, screening and relaxations of candidate slabs, 4 runs: from 76 s (at most 128 atoms, 1 face) to 7.5 min (at most 128 atoms, 12 faces) on 16 vCPUs, summing to 18 min.", "r²SCAN single point, 21 runs: from 13 s (22 atoms, 80 k-points) to 8.6 min (110 atoms, 30 k-points, cell with vacuum) on 16 vCPUs, summing to 40 min.", "r²SCAN single point, 3 runs (22 atoms, 36 k-points): 24 to 26 s each on 4 vCPUs, summing to 74 s.", "r²SCAN relaxation in a fixed cell, 6 runs (cell with vacuum): from 45 s (44 atoms, 6 k-points, 17 steps) to 5.9 min (110 atoms, 12 k-points, 8 steps) on 16 vCPUs (AMD EPYC), summing to 16 min.", "r²SCAN single point with band energies, 2 runs (cell with vacuum): 7.0 min (132 atoms, 6 k-points, bands at 10 k-points) and 8.2 min (110 atoms, 30 k-points, bands at 14 k-points) on 16 vCPUs.", "r²SCAN single point with band energies, 2 runs (22 atoms, bands at 1 k-point): 15 s (18 k-points) and 20 s (36 k-points) on 4 vCPUs (AMD EPYC).", "HSE06 single point with band energies (22 atoms, 36 k-points, bands at 7 k-points): 61 s on 32 vCPUs (Intel Xeon).", "HSE06 single point, 2 runs (cell with vacuum): 4.1 min (88 atoms, 2 k-points) and 11 min (66 atoms, 6 k-points) on 16 vCPUs.", "Together these used 29 vCPU-hours.", "These runs were for 6 cuts of its faces together."]}}